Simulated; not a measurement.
{"formula": "S", "space_group": "Fddd", "property": "orbital make-up of the electronic states", "method": {"name": "r²SCAN+rVV10, with Löwdin's projections of the states", "program": "our DFT code", "known_error": "In our tests on 61 crystals, our DFT code and VASP agreed within 0.05 eV on a centre and 1 point on a share nine times in ten, but another choice of orbitals often changes a share by 10 to 60% of itself, and typically moves a centre by 0.1 eV, or by 0.3 for an early metal's d and 0.7 for a metal's p."}, "notes": ["Our DFT code projects the states on free atoms' orbitals, made orthogonal by Löwdin's method, and our own script averages over energy, so counts and shares are approximate.", "A shell's centre is the mean energy of the middle 80% of its filled states, over all its element's atoms, and its marks are the means around their 10% and 90% points. Its count includes its share of the bonds, so a formally empty shell has one too.", "Energies are from the valence-band top, and states are counted down to −17 eV. A shell may have gaps between its marks, so its centre is a mean and needn't be a level. Weight in a distant band can pull a mark far out, and the centre too.", "The shares of the highest filled and the lowest empty state are means over any states that are degenerate with them. Those within 0.3 eV can differ, since a flatter band nearby can outweigh that state.", "The rest of the states lies in shells that aren't named, such as most elements' outer s, or in no orbital, as between the atoms.", "The remaining notes are on the crystal's structure and ground state.", "In a crystal of molecules, the gap in r²SCAN+rVV10 was typically 35 to 45% narrower than by G₀W₀ in our tests."], "values": {"filled_shells": {"S 3p": {"electrons_per_atom": 4.1, "centre_eV": -3.44, "lower_mark_eV": -9.1, "upper_mark_eV": -0.9}}, "shares_within_0.3_eV_of_the_valence_band_top_percent": {"S 3p": 90, "the rest": 10}, "shares_within_0.3_eV_of_the_conduction_band_bottom_percent": {"S 3p": 77, "the rest": 23}, "shares_of_the_highest_filled_state_percent": {"S 3p": 90, "the rest": 10}, "shares_of_the_lowest_empty_state_percent": {"S 3p": 78, "the rest": 22}}, "structure": {"origin_choice": 2, "cell": {"a": 10.345, "b": 12.696, "c": 24.438}, "sites": [["S", "32h", 0.0337, 0.2839, 0.4241], ["S", "32h", 0.0354, 0.0899, 0.8801], ["S", "32h", 0.0444, 0.2664, 0.0031], ["S", "32h", 0.1052, 0.0458, 0.6997]], "relaxed_in": "r²SCAN+rVV10", "starting_structure": "a measured one from the Crystallography Open Database"}, "ground_state": {"method": "r²SCAN+rVV10", "program": "our DFT code", "energy_above_hull_meV_per_atom": 0, "magnetic_order": "none"}, "run_times": {"this_property": ["Our DFT code, r²SCAN+rVV10 single point with density of states (32 atoms, 4×4×4 k-mesh, 8×8×8 k-mesh for the density of states): 88 s on 16 vCPUs (AMD EPYC)."]}}